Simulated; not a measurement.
{"material": "amorphous Si₆₅P₂₇Mg₈ oxide", "family": "silicate glasses and oxynitrides", "design": {"base": "Si", "second": "P", "second_percent": 27, "third": "Mg", "third_percent": 8, "fourth": null, "fourth_percent": 0, "nitrogen": 0}, "nominal_atomic_percent": {"Mg": 2.62, "O": 67.27, "P": 8.84, "Si": 21.28}, "method": "One cell of this glass, which learned potentials quenched from the melt and DFT then relaxed. One cell's values scatter about the glass's. Springs kept the hot anions from pairing. So fast a quench leaves more disorder than a real glass has, and the composition may really crystallise or unmix. VASP then calculated the cells in r²SCAN+rVV10 at one k-point, without spin. A cell counts as relaxed if no force is over 0.15 eV/Å. A learned potential proposes how the ions follow a strain or a field, and directions in which it slides are pinned. That can leave one cell's modulus a fifth too high. The moduli are Voigt's averages, an upper bound. Neighbours are counted within 1.32 times the cation's usual distance to its three nearest anions, and their means are over the cations. The mean bond length averages each kind of bond's median. The formation energy is from the elements' crystals and molecules, whose runs had their own cutoff and k-meshes, with no correction. The electrons' responses are plain r²SCAN's. The spectrum is of independent electrons on a finer mesh, with the empty bands raised by HSE06's shift. Tauc's line is fitted where α is 30,000 to 200,000 per cm, and no gap is given where it ends well below the cells' lowest transitions. The index is at 633 nm, from ε∞ in a finite field, with that spectrum's dispersion.", "check_against_measurements": {"summary": "Against measurements on dense films and bulk glasses of oxides and oxynitrides, this method's mean error, and its root-mean-square error in a change, were: density 1% low and 5% (45 cases); Young's modulus 18% low and 21% (29 cases); index 1% high and 3% (34 cases); dielectric constant κ 3% low and 37% (76 cases); Tauc gap 13% low and 23% (31 cases, and 1 with no value). Over amorphous materials of all sorts, they were 1% high and 2% for 50 bond lengths, and 1% high and 13% for 53 coordination numbers. No formation energy or thermal conductivity was compared.", "properties": {"density": {"bar": "met", "least_change_taken_as_resolved": "12%"}, "Young's modulus": {"bar": "missed, with an error in a change of 21% (23% among films), against a bar of 11% and 64% for predicting no change", "least_change_taken_as_resolved": "26%"}, "refractive index": {"bar": "missed, with an error in a change of 4.1% among films, against a bar of 3.5% and 19% for predicting no change", "least_change_taken_as_resolved": "7%"}, "dielectric constant κ": {"bar": "missed, with an error in a change of 37% (45% among films), against a bar of 15% and 90% for predicting no change", "least_change_taken_as_resolved": "57%"}, "Tauc gap": {"bar": "missed, with an error in a change of 23%, against a bar of 9% and 39% for predicting no change", "least_change_taken_as_resolved": "26%"}, "mean bond length": {"bar": "missed, with an error in a change of 2.7% among films, against a bar of 2% and 22% for predicting no change", "least_change_taken_as_resolved": "4%"}, "mean coordination number": {"bar": "missed, with an error in a change of 13% (15% among films), against a bar of 10% and 69% for predicting no change", "least_change_taken_as_resolved": "17%"}}}, "atoms_in_the_cell": {"Mg": 3, "O": 65, "P": 8, "Si": 21}, "density_g_per_cm3": 2.193, "youngs_modulus_gpa": 51.796, "mean_coordination": 4.062, "mean_bond_length_angstrom": 1.638, "formation_energy_ev_per_atom": -2.767, "static_dielectric_constant": 3.971, "refractive_index": 1.458, "tauc_gap_ev": 7.512, "bulk_modulus_gpa": 28.887, "shear_modulus_gpa": 21.561, "electronic_dielectric_constant": 2.102, "hse06_gap_between_levels_at_gamma_ev": 6.037, "failures": [], "structure_from_the_learned_potential": {"cubic_cell_side_angstrom": 11.36, "positions_angstrom": {"Mg": [[0.59, 8.398, 5.205], [11.073, 1.332, 10.738], [10.03, 8.014, 7.467]], "O": [[3.076, 1.017, 8.647], [8.139, 0.029, 5.498], [9.672, 0.006, 10.586], [2.727, 6.693, 8.661], [6.82, 4.911, 10.673], [1.16, 5.201, 7.306], [5.902, 8.604, 8.506], [7.427, 4.411, 2.632], [6.736, 7.505, 10.642], [1.015, 1.028, 0.766], [2.163, 7.346, 6.346], [5.118, 4.929, 3.86], [5.643, 5.868, 1.403], [4.233, 3.181, 5.727], [9.948, 2.422, 0.607], [7.97, 10.514, 8.86], [6.396, 6.027, 8.494], [2.238, 5.861, 11.201], [1.919, 2.47, 6.904], [9.907, 4.729, 1.608], [0.509, 3.979, 0.333], [3.112, 3.407, 0.371], [8.457, 7.654, 8.45], [3.556, 8.104, 10.68], [5.841, 0.939, 4.888], [1.981, 3.26, 4.402], [2.952, 10.418, 10.206], [7.959, 1.615, 9.539], [5.504, 3.649, 8.858], [0.434, 7.534, 8.18], [3.044, 0.956, 5.075], [4.354, 5.729, 6.176], [0.801, 0.204, 7.656], [3.627, 7.267, 4.124], [8.093, 3.38, 7.742], [10.656, 9.61, 6.534], [9.229, 5.0, 5.968], [2.377, 10.333, 1.159], [1.48, 0.196, 3.1], [0.714, 2.162, 9.358], [1.401, 10.334, 5.411], [4.951, 10.159, 0.502], [4.643, 8.302, 6.224], [5.104, 1.492, 0.116], [10.509, 7.2, 5.654], [3.552, 8.316, 1.748], [8.71, 2.572, 5.297], [6.782, 1.298, 7.242], [3.847, 10.156, 7.812], [5.18, 11.317, 9.477], [3.276, 1.257, 1.869], [0.041, 3.068, 2.63], [0.053, 5.077, 4.319], [6.178, 10.344, 6.528], [5.145, 3.24, 1.972], [7.231, 11.285, 11.185], [9.138, 6.166, 3.641], [8.139, 6.474, 1.174], [1.911, 4.844, 2.316], [9.285, 1.259, 7.455], [3.453, 9.914, 3.855], [10.761, 0.685, 5.421], [6.64, 4.281, 5.806], [1.348, 8.346, 3.449], [4.564, 5.663, 10.137]], "P": [[7.994, 1.88, 8.045], [3.693, 11.05, 9.078], [8.3, 11.328, 10.029], [5.793, 4.949, 9.45], [10.733, 3.473, 1.274], [1.994, 0.367, 1.646], [6.644, 0.307, 5.911], [1.48, 6.578, 7.679]], "Si": [[2.428, 11.029, 4.359], [7.013, 7.518, 9.001], [10.121, 5.873, 4.917], [0.175, 10.891, 6.354], [6.798, 6.258, 0.298], [5.082, 4.505, 5.417], [4.16, 2.385, 1.056], [3.245, 6.622, 10.188], [5.173, 9.317, 7.301], [2.009, 4.545, 0.715], [9.296, 1.152, 5.787], [1.539, 1.562, 8.186], [5.811, 4.625, 2.457], [2.911, 8.439, 3.225], [1.022, 4.125, 3.486], [8.137, 3.874, 6.132], [8.631, 5.452, 2.314], [3.687, 7.12, 5.71], [2.796, 2.483, 5.56], [3.535, 9.318, 0.433], [5.609, 0.022, 11.072]]}}, "structure_relaxed_by_dft": {"cubic_cell_side_angstrom": 11.388, "positions_angstrom": {"Mg": [[0.593, 8.424, 5.226], [11.108, 1.319, 10.782], [10.062, 8.023, 7.476]], "O": [[3.073, 0.987, 8.686], [8.141, 0.038, 5.526], [9.678, 0.04, 10.586], [2.718, 6.703, 8.694], [6.825, 4.93, 10.693], [1.191, 5.215, 7.295], [5.912, 8.619, 8.522], [7.436, 4.429, 2.647], [6.759, 7.519, 10.658], [1.025, 1.025, 0.777], [2.189, 7.362, 6.365], [5.12, 4.932, 3.863], [5.659, 5.887, 1.403], [4.242, 3.196, 5.743], [10.006, 2.409, 0.63], [7.962, 10.546, 8.894], [6.403, 6.045, 8.518], [2.248, 5.877, 11.24], [1.943, 2.469, 6.943], [9.913, 4.704, 1.631], [0.507, 4.007, 0.365], [3.111, 3.423, 0.37], [8.472, 7.672, 8.447], [3.58, 8.11, 10.715], [5.841, 0.944, 4.919], [1.976, 3.265, 4.438], [2.97, 10.412, 10.23], [7.956, 1.629, 9.546], [5.532, 3.665, 8.874], [0.438, 7.532, 8.165], [3.043, 0.959, 5.095], [4.378, 5.75, 6.181], [0.813, 0.201, 7.665], [3.642, 7.291, 4.129], [8.109, 3.393, 7.746], [10.693, 9.627, 6.558], [9.252, 5.017, 5.966], [2.416, 10.386, 1.163], [1.497, 0.197, 3.104], [0.719, 2.14, 9.396], [1.392, 10.363, 5.415], [4.973, 10.182, 0.495], [4.661, 8.33, 6.233], [5.087, 1.495, 0.103], [10.542, 7.218, 5.659], [3.548, 8.346, 1.749], [8.737, 2.581, 5.312], [6.799, 1.304, 7.26], [3.857, 10.173, 7.837], [5.185, 11.336, 9.503], [3.278, 1.285, 1.882], [0.05, 3.079, 2.649], [0.056, 5.091, 4.33], [6.181, 10.388, 6.557], [5.161, 3.257, 1.956], [7.242, 11.338, 11.204], [9.17, 6.178, 3.639], [8.163, 6.472, 1.165], [1.928, 4.846, 2.339], [9.291, 1.266, 7.474], [3.454, 9.936, 3.87], [10.778, 0.681, 5.446], [6.658, 4.288, 5.806], [1.354, 8.361, 3.47], [4.571, 5.671, 10.146]], "P": [[8.003, 1.897, 8.056], [3.704, 11.059, 9.105], [8.304, 11.377, 10.045], [5.804, 4.965, 9.469], [10.767, 3.475, 1.295], [2.012, 0.38, 1.654], [6.649, 0.316, 5.937], [1.499, 6.59, 7.682]], "Si": [[2.432, 11.058, 4.374], [7.03, 7.537, 9.015], [10.15, 5.891, 4.918], [0.173, 10.916, 6.371], [6.815, 6.276, 0.293], [5.097, 4.513, 5.424], [4.164, 2.4, 1.053], [3.254, 6.631, 10.216], [5.188, 9.343, 7.318], [2.014, 4.563, 0.73], [9.311, 1.153, 5.806], [1.547, 1.555, 8.216], [5.82, 4.64, 2.458], [2.915, 8.461, 3.232], [1.031, 4.13, 3.508], [8.157, 3.889, 6.134], [8.649, 5.459, 2.317], [3.712, 7.142, 5.716], [2.806, 2.487, 5.589], [3.549, 9.345, 0.426], [5.619, 0.03, 11.099]]}}, "run_times": ["melt and quench on the learned potential PET-MAD-S 1.6 (with VASP's single points, to correct its pressure), 6 runs (97 to 102 atoms): 6,211 to 7,775 s each on 4 vCPUs (AMD EPYC, Intel Xeon).", "r²SCAN+rVV10 relaxation in VASP, 6 runs (97 to 102 atoms): 186 to 697 s each on 16 vCPUs (AMD EPYC, Intel Xeon).", "r²SCAN response to a field in VASP, 4 runs (97 to 102 atoms): 1,165 to 2,266 s each on 16 vCPUs (AMD EPYC).", "r²SCAN response to a field in VASP (again, by damped steps, as the Born charges had missed their sum rule), 4 runs (97 to 102 atoms): 2,013 to 3,456 s each on 16 vCPUs (AMD EPYC).", "r²SCAN+rVV10 force constants in VASP, 4 runs (97 to 102 atoms): 545 to 1,335 s each on 16 vCPUs (AMD EPYC).", "r²SCAN+rVV10 elastic constants in VASP, 6 runs (97 to 102 atoms): 609 to 1,405 s each on 16 vCPUs (AMD EPYC, Intel Xeon).", "HSE06 levels in VASP, 4 runs (97 to 102 atoms): 115 to 172 s each on 16 vCPUs (AMD EPYC, Intel Xeon).", "r²SCAN optical spectrum in VASP, 4 runs (97 to 102 atoms): 496 to 571 s each on 16 vCPUs (AMD EPYC, Intel Xeon)."]}